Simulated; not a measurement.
{"formula": "K2Li3FeO4", "space_group": "P2_1/c", "property": "effective masses", "method": {"name": "r²SCAN+U without spin–orbit coupling or phonons, as the bare bands' conductivity masses, averaged over each edge's carriers at 300 K", "program": "The DFT code and BoltzTraP2 26.3.1"}, "notes": ["A carrier's mass is the harmonic mean over directions.", "The distance to the next band is the least at one k-point, among the states within 0.1 eV of the edge.", "The moments are held in their order, which a real crystal may have lost at 300 K. Another order, even of nearly the same energy, can halve or double a heavy mass.", "Values are capped at 50 mₑ. A heavier mass is only rough, and the interpolation's noise can make it far too light.", "These masses can depend strongly on the U, and with the same U two codes differed by a quarter in one of our tests. Real carriers in such a crystal may hop as small polarons, which are left out.", "Coordinates of k are in the reciprocal axes of the conventional cell.", "The remaining notes are on the crystal's structure and ground state.", "In our tests on oxides, the gap in r²SCAN with a U missed measured ones by 0.5 eV on average, and was about as often too wide as too narrow.", "r²SCAN+U can choose the wrong magnetic order, or give one to a crystal that really has none."], "caution": "Some of these results are doubtful; see the notes after them.", "structure": {"cell": {"a": 5.546, "b": 8.745, "c": 10.975, "beta": 111.3}, "sites": [["K", "4e", 0.2019, 0.007, 0.3605], ["K", "4e", 0.2182, 0.2257, 0.6081], ["Li", "4e", 0.1194, 0.7386, 0.7007], ["Li", "4e", 0.1256, 0.0079, 0.9286], ["Li", "4e", 0.404, 0.5349, 0.2967], ["Fe", "4e", 0.4001, 0.712, 0.563], ["O", "4e", 0.2426, 0.549, 0.6225], ["O", "4e", 0.2418, 0.1763, 0.8553], ["O", "4e", 0.265, 0.6895, 0.3791], ["O", "4e", 0.2803, 0.6063, 0.1154]], "relaxed_in": "r²SCAN+U (U = 2.5 eV on Fe)", "starting_structure": "a calculated one from the Materials Project"}, "values": {"electron_mass_mₑ": "over 50", "electron_masses_by_direction_mₑ": {"at 4° from a": "over 50", "along b": "over 50", "at 4° from the normal to the ab plane": "over 50"}, "electron_density_of_states_mass_mₑ": 28, "effective_density_of_conduction_states_at_300_K_per_cm3": 3.6e+21, "conduction_bottom_at": "zone-boundary point k = (0, 0, 0.5)", "distance_to_the_next_conduction_band_of_its_spin_eV": 0.0, "hole_mass_mₑ": 5.0, "hole_masses_by_direction_mₑ": {"along a": 1.8, "normal to the ab plane": 40, "along b": 44}, "hole_density_of_states_mass_mₑ": 8.9, "effective_density_of_valence_states_at_300_K_per_cm3": 6.6e+20, "valence_top_at": "zone-boundary point k = (0, 0, 0.5)", "distance_to_the_next_valence_band_of_its_spin_eV": 0.0}, "ground_state": {"method": "r²SCAN+U", "program": "dft", "energy_above_hull_meV_per_atom": 0, "magnetic_order": "antiferromagnetic"}, "notes_on_the_results": {"notes": ["Electrons, whose edge lies at the zone-boundary point k = (0, 0, 0.5): 88 mₑ at 4° from a, 120 along b and 650 at 4° from the normal to the ab plane, with a harmonic mean of 140. Their density-of-states mass, with all bands and valleys, is 27.6 mₑ. At the edge's own wavevector, the next band of its spin lies 0.02 eV higher. Among the states within 0.1 eV of the edge, that vertical distance falls to zero.", "HSE06 puts the conduction bottom at Γ, so the electrons' masses may differ from these.", "HSE06 puts the valence top at Γ, so the holes' masses may differ from these."], "on_the_method": {"known_error": "We have no test on magnets or on bands as narrow as its electrons' and holes', whose masses depend strongly on the functional and the U, and whose real carriers often hop as small polarons."}}, "run_times": {"this_property": ["r²SCAN+U single point with band energies, 6 runs (40 atoms, 84 k-points, spin-polarised): from 71 s (bands at 2 k-points) to 6.4 min (bands at 320 k-points) on 16 vCPUs (AMD EPYC), summing to 26 min.", "BoltzTraP2, band interpolation and Boltzmann transport (40 atoms, 32 bands, 402 irreducible k-points): 7 s on 4 vCPUs (Intel Xeon).", "Together these used 6.9 vCPU-hours."]}}